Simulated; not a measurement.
{"formula": "Rb2CdPb", "space_group": "Cmcm", "property": "spin–orbit splittings at the band edges", "method": {"name": "r²SCAN with spin–orbit coupling", "program": "dft", "known_error": "In our tests on 11 semiconductors with no atom heavier than tellurium, r²SCAN's split-off energies were typically 5% under the measured ones (in Carrier and Wei, arXiv:cond-mat/0403409), while its gaps are usually too narrow, and its spin splittings have had only one test against measurement (Sakano et al., arXiv:1205.3005)."}, "notes": ["The bands, and so the gap, were made self-consistent with spin–orbit coupling, with no atom moved.", "The crystal has an inversion, which with time reversal keeps every level twofold, so no band's spins are split.", "Coordinates of k are in the reciprocal axes of the conventional cell.", "The remaining notes are on the crystal's structure and ground state.", "Without spin–orbit coupling, the gap in r²SCAN of a compound of Pb, Bi or Po can be far wider than the real one, as it is in PbTe and Bi₂Te₃."], "structure": {"cell": {"a": 11.534, "b": 8.799, "c": 6.793}, "sites": [["Rb", "8g", 0.171, 0.3527, 0.25], ["Cd", "4a", 0, 0, 0], ["Pb", "4c", 0, 0.7397, 0.25]], "relaxed_in": "r²SCAN", "starting_structure": "a calculated one, made by putting other elements into a structure from the Materials Project or the Crystallography Open Database and relaxing it with the learned potential PET-OMat"}, "values": {"r²SCAN_gap_without_the_coupling_eV": 0.3, "r²SCAN_gap_with_the_coupling_eV": 0.34, "valence_top_at": "near k = (0, 0.38, 0.34)", "conduction_bottom_at": "near k = (0, 0.08, 0)", "valence_spin_splitting_meV": 0, "valence_spin_splitting_coefficient_α_eV_Å": 0, "conduction_spin_splitting_meV": 0, "conduction_spin_splitting_coefficient_α_eV_Å": 0}, "ground_state": {"method": "r²SCAN", "program": "dft", "energy_above_hull_meV_per_atom": 0, "magnetic_order": "none"}, "notes_on_the_results": {"notes": ["Without the coupling, neither edge is a threefold level that lies clear of the other bands, so no split-off energy is given."]}, "run_times": {"this_property": ["r²SCAN+SOC single point with band energies (8 atoms, 48 k-points, with a search for the band edges over many further k-points): 17 s on 16 vCPUs (Intel Xeon)."]}}